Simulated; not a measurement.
{"formula": "NaF", "space_group": "Fm-3m", "property": "sound speeds, the Debye temperature, and rough estimates of the thermal conductivity", "method": {"name": "Christoffel's equation for sound, starting from the crystal as relaxed in r²SCAN+rVV10", "program": "dft", "run_in": "r²SCAN+rVV10", "by_quantity": ["Debye temperature, longitudinal speed of sound, transverse speed of sound: r²SCAN+rVV10, from the elastic constants"], "in_general": "The elastic constants, from strained cells in the ground state's own method, give the speeds and the Debye temperature. Cahill's model gives the conductivity of a glass, and Slack's formula a rough one for the crystal, with no scattering calculated and the anharmonicity guessed from Poisson's ratio. In our test on 51 measured crystals, with r²SCAN's elastic constants, Slack's was typically off by a factor of 2.6, either way. The ground state's own program gives the stresses. Our own scripts fit the elastic constants to them, and apply the published formulas."}, "structure": {"cell": {"a": 4.571}, "sites": [["Na", "4a", 0, 0, 0], ["F", "4b", 0.5, 0.5, 0.5]], "relaxed_in": "r²SCAN+rVV10", "starting_structure": "a measured one from the Crystallography Open Database"}, "values": {"longitudinal_sound_speed_of_a_polycrystal_in_km/s": 6.03, "shear_sound_speed_of_a_polycrystal_in_km/s": 3.55, "Debye_mean_of_the_sound_speeds_in_km/s": 3.9, "highest_sound_speed_in_any_direction_in_km/s": 6.6, "lowest_sound_speed_in_any_direction_in_km/s": 3.14, "acoustic_impedance_of_a_polycrystal_in_MRayl": 17.6, "Debye_temperature_from_the_elastic_constants_in_K": 508, "least_lattice_thermal_conductivity_at_300_K_by_Cahill's_model_in_W/(m_K)": 1.18, "lattice_thermal_conductivity_at_300_K_by_Slack's_formula_in_W/(m_K)": 20.9}, "notes_on_the_results": {"notes": ["Sound, from the elastic constants by the DFT code's r²SCAN+rVV10: in a polycrystal 6.03 km/s lengthwise and 3.55 in shear, from a bulk modulus of 57.0 GPa, a shear modulus of 36.8 GPa and a density of 2.92 g/cm³. Its acoustic impedance is 17.6 MRayl.", "The three waves' speeds in km/s are 6.60, 3.14 and 3.14 along a. Over all directions they range from 3.14 to 6.60.", "Debye temperature: 508 K, from a mean speed of 3.90 km/s, which is over the single crystal's directions and weights the slowest waves most.", "Cahill's model gives 1.18 W/(m K) at 300 K for the conductivity that its lattice would have as a glass, which is roughly the least that it could have.", "Slack's formula gives 21 W/(m K) at 300 K, for 2 atoms in the primitive cell and a Grüneisen parameter of 1.43, which is only guessed from Poisson's ratio, 0.23. No scattering of phonons was calculated."]}, "run_times": {"this_calculation": ["r²SCAN+rVV10 relaxation in a fixed cell for the elastic constants, 2 runs (2 atoms, 9×9×9 k-mesh, 1 step): 10 s each on 4 vCPUs (Intel Xeon)."]}}